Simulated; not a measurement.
{"formula": "TiO2", "space_group": "P2_1/c", "property": "point defect", "of": {"defect": "F on O's site", "site": ["O", "4e", 0.4365, 0.1777, 0.6477]}, "method": {"name": "HSE06 supercell at one k-point, with the atoms held where r²SCAN left them after a search in PBEsol, and corrected for its size", "program": "VASP 6.6.1, with our DFT code for the band gap and the permittivities, and pydefect 0.10.1 for the correction"}, "notes": ["Charges from +1 to −1 were calculated, in a supercell of 96 atoms whose images lie 10.1 Å apart. There, at one mean-value k-point, away from Γ, VASP relaxed eleven defect structures with PBEsol, and then, with r²SCAN, the best at each charge that the defect held. A relaxation stops, often at its first step in the second functional, once it is predicted to gain under 4 meV more in the first or 8 meV in the second, and that gain is counted. One that runs out of steps may have up to 50 meV left. The size correction (after Kumagai and Oba) uses a static permittivity of 21 to 30 by axis. Of two sites it is on the one that is lowest at a charge of +1, by 0.31 eV in PBEsol. Its other charges were started only there, and on another site its levels may differ.", "Only the nearest neighbours are listed, so longer bonds may be left out.", "In such a compound of Ti, HSE06's gap may be too wide as well as too narrow, and the levels' depths err with it.", "The remaining notes are on the crystal's structure and ground state.", "The gap in r²SCAN is typically 20 to 30% too narrow, by our tests."], "caution": "Some of these results are doubtful; see the notes after them.", "structure": {"cell": {"a": 4.804, "b": 4.866, "c": 5.04, "beta": 99.87}, "sites": [["Ti", "4e", 0.223, 0.0545, 0.2855], ["O", "4e", 0.0537, 0.742, 0.5366], ["O", "4e", 0.4365, 0.1777, 0.6477]], "relaxed_in": "r²SCAN", "starting_structure": "a calculated one from the Materials Project"}, "values": {"host_band_gap_eV": 3.84, "stable_charges": [1, 0], "further_charges_may_be_stable": true, "transition_levels": [{"charges": "+1/0", "above_valence_band_eV": 3.26, "below_conduction_band_eV": 0.58}]}, "ground_state": {"method": "r²SCAN", "program": "our DFT code", "energy_above_hull_meV_per_atom": 41, "magnetic_order": "none"}, "notes_on_the_results": {"notes": ["VASP then ran HSE06 on two of the defect's structures and on the perfect cell, with the atoms held. Those are the states that were stable in r²SCAN or might become so, and the hybrid hasn't tested any other charge. The valence-band top is the perfect cell's highest level, moved by r²SCAN's step from its k-point to the true top, and the gap of 3.8 eV is HSE06's by our DFT code.", "As the Fermi level rises through the gap, the defect's charge goes from +1 to 0. (+1/0) lies 3.26 eV above the valence-band top and 0.58 eV below the conduction-band bottom. No negative state was found to be stable in the gap (but no starting structure put a second electron into the first one's distortion).", "Counting from the valence-band top, the study from r²SCAN's energies, in the same gap, has (+1/0) at 3.42 eV. That study's energy at a charge of 0 isn't plain r²SCAN's, whose self-interaction tends to spread a carrier. The trapped electron's energy is taken from its orbital, as calculated in the same structure without that carrier.", "At a charge of +1, it has 3 Ti at 2.05 to 2.14 Å and 2 O at 2.37 to 2.42 Å, where O had 3 Ti at 1.86 to 2.03 Å and 2 O at 2.42 Å. At a charge of 0, with one unpaired electron and 75% of the atoms' spin on one Ti, it has 3 Ti at 2.03 to 2.13 Å and 2 O at 2.40 Å, where O had 3 Ti at 1.86 to 2.03 Å and 2 O at 2.42 Å.", "With self-interaction taken out, the study in r²SCAN traps an electron 0.42 eV from the conduction-band bottom, at a charge of 0. Methods can differ by half an eV or more on such a carrier, even on one structure.", "At a charge of −1 the extra electrons spread widely from each of the search's usual starting structures that settled in PBEsol, whose conduction band lies too low. So four distorted starting structures were relaxed again at a k-point where that band lies 0.09 eV higher. None gave a settled structure with those electrons localised in the gap. A DX centre isn't ruled out.", "The remaining notes are on the crystal's structure and ground state.", "The crystal lies 41 meV per atom above another structure of this formula, a measured one (COD 7206075) in space group I4_1/amd.", "Another structure of this formula, a measured one (COD 9001681) in space group P4_2/mnm, lies 27 meV per atom below the crystal."], "on_the_method": {"known_error": "Twenty donors' levels were 0.13 eV from measured ones on average, but the eight deeper than 0.1 eV were 0.3 off and the worst 1.2."}}, "run_times": {"this_property": ["Our DFT code, r²SCAN single point (12 atoms, 90 k-points): 7 s on 4 vCPUs (AMD EPYC).", "Our DFT code, HSE06 single point with band energies (12 atoms, 90 k-points, bands at 5 k-points): 59 s on 16 vCPUs (AMD EPYC).", "Our DFT code, r²SCAN single point with band energies (12 atoms, 160 k-points, bands at 4 k-points): 10 s on 4 vCPUs (AMD EPYC).", "Our DFT code, r²SCAN DFPT Γ-point phonons, permittivity and Born charges with their ground state (12 atoms, 126 k-points, further k-points of its own for the field's response): 22 s on 16 vCPUs (AMD EPYC).", "pydefect, finite-size charge corrections, 17 runs: 2 to 4 s each on 4 vCPUs, summing to 44 s.", "Its runs, timed or not, include those on the perfect crystal, and the semilocal search for the defect's structures."]}}